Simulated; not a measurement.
{"formula": "Sr2FeO3F", "space_group": "P4/nmm", "property": "electronic permittivity and Born charges", "method": {"name": "HSE06 perturbation theory, with the ions held, on the structure from r²SCAN+U (U = 2.5 eV on Fe), in its magnetic order and averaged over that order's domains", "program": "dft", "known_error": "In our tests of HSE06 on 15 magnetic insulators, beside four in which it gave no value or didn't finish, the electronic permittivity was typically 6% from the measured one, and no crystal's mean error was much over 10%, except in two compounds of Eu, whose values were 20 and 51% too high."}, "notes": ["The indices and the reflectance, at normal incidence, hold well below the gap and above the vibrations, and the polarisability is by Clausius and Mossotti's relation. A single permittivity is a mean over directions, and the single index and the reflectance follow from the mean electronic permittivity. The principal indices are listed lowest first, and the birefringence is their spread.", "Tensors have x along a and y in the plane of a and b, and a Born tensor is that of the atom at its site's listed position, with a row for each direction of the field. An element's sites are numbered in the structure's order.", "The structure's stability wasn't tested in HSE06.", "The remaining notes are on the crystal's structure and ground state.", "In our tests on oxides, the gap in r²SCAN with a U missed measured ones by 0.5 eV on average, and was about as often too wide as too narrow.", "r²SCAN+U can choose the wrong magnetic order, or give one to a crystal that really has none."], "structure": {"origin_choice": 2, "cell": {"a": 3.865, "c": 13.154}, "sites": [["Sr", "2c", 0.25, 0.25, 0.1045], ["Sr", "2c", 0.25, 0.25, 0.3771], ["Fe", "2c", 0.25, 0.25, 0.7719], ["O", "2c", 0.25, 0.25, 0.9174], ["O", "4f", 0.75, 0.25, 0.2544], ["F", "2c", 0.25, 0.25, 0.5658]], "relaxed_in": "r²SCAN+U (U = 2.5 eV on Fe)", "starting_structure": "a measured one from the Crystallography Open Database"}, "values": {"electronic_permittivity": 3.64, "refractive_index": 1.91, "principal_refractive_indices": [1.797, 1.959, 1.959], "birefringence": 0.163, "reflectance_below_the_gap": 0.097, "electronic_polarisability_Å3_per_formula_unit": 11.0, "electronic_permittivity_tensor": [[3.84, 0, 0], [0, 3.84, 0], [0, 0, 3.23]], "born_charges_e": [{"site": "Sr1", "mean": 2.31, "tensor": [[2.38, 0, 0], [0, 2.38, 0], [0, 0, 2.17]]}, {"site": "Sr2", "mean": 2.55, "tensor": [[2.29, 0, 0], [0, 2.29, 0], [0, 0, 3.08]]}, {"site": "Fe", "mean": 3.42, "tensor": [[4.06, 0, 0], [0, 4.06, 0], [0, 0, 2.16]]}, {"site": "O1", "mean": -2.05, "tensor": [[-1.86, 0, 0], [0, -1.86, 0], [0, 0, -2.44]]}, {"site": "O2", "mean": -2.39, "tensor": [[-2.08, 0, 0], [0, -3.61, 0], [0, 0, -1.49]]}, {"site": "F", "mean": -1.45, "tensor": [[-1.18, 0, 0], [0, -1.18, 0], [0, 0, -1.98]]}]}, "ground_state": {"method": "r²SCAN+U", "program": "dft", "energy_above_hull_meV_per_atom": 3, "magnetic_order": "antiferromagnetic"}, "run_times": {"this_property": ["HSE06 single point (28 atoms, 16 k-points, spin-polarised): 51 s on 16 vCPUs (AMD EPYC).", "HSE06 DFPT permittivity and Born charges with their ground state (28 atoms, 16 k-points, spin-polarised): 16 min on 32 vCPUs (AMD EPYC).", "Together these used 8.9 vCPU-hours."]}}